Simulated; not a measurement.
{"formula": "MgTe2", "space_group": "Pa-3", "property": "point defect", "of": {"defect": "F on Te's site"}, "method": {"name": "r²SCAN+rVV10 supercell at one k-point, searched from several starting structures in PBEsol, corrected for its size, and set against HSE06's band edges", "program": "VASP 6.6.1, with our DFT code for the band edges and the permittivity, and pydefect 0.10.1 for the correction", "known_error": "Twenty donors' levels were 0.15 eV from measured ones on average, but the seven deeper than 0.1 eV were 0.4 off and the worst 1.4; formation energies were 0.5 eV off for Schottky and Frenkel pairs, nearly all in halides, and a like calculation of neutral oxygen vacancies was 0.8 eV off."}, "notes": ["Charges from +1 to −1 were calculated, in a supercell of 48 atoms whose images lie 12.2 Å apart. There, at one mean-value k-point, away from Γ, VASP relaxed eight defect structures with PBEsol, and then, with r²SCAN+rVV10, the best at each charge that the defect held. A relaxation stops, often at its first step in the second functional, once it is predicted to gain under 4 meV more in the first or 8 meV in the second, and that gain is counted. One that runs out of steps may have up to 50 meV left. The size correction (after Kumagai and Oba) uses a static permittivity of 12.5.", "F₂ is taken as no richer than at 1000 K and 1 bar, and all else is at 0 K.", "Only the nearest neighbours are listed, so longer bonds may be left out.", "The remaining notes are on the crystal's structure and ground state.", "The gap in r²SCAN+rVV10 is typically 20 to 30% too narrow, by our tests."], "caution": "Some of these results are doubtful; see the notes after them.", "values": {"host_band_gap_eV": 1.82, "stable_charges": null, "transition_levels": [{"charges": "0/-1", "above_valence_band_eV": null, "below_conduction_band_eV": null}], "formation_energy_with_fermi_level_at_valence_band_top_eV": {"0": null, "-1": 2.7}, "formation_energy_with_fermi_level_in_mid_gap_eV": null, "growth_for_these_energies": {"favours_the_defect": "most", "chemical_potentials_from_elements_at_0_K_eV": {"F": -4.74, "Te": 0.0}, "in_equilibrium_with": ["solid MgF₂ from the Materials Project"]}}, "structure": {"cell": {"a": 7.044}, "sites": [["Mg", "4a", 0, 0, 0], ["Te", "8c", 0.3868, 0.3868, 0.3868]], "relaxed_in": "r²SCAN+rVV10", "starting_structure": "a measured one from the Crystallography Open Database"}, "ground_state": {"method": "r²SCAN+rVV10", "program": "our DFT code", "energy_above_hull_meV_per_atom": 0, "magnetic_order": "none"}, "notes_on_the_results": {"notes": ["Aligned by the mean electrostatic potential, HSE06's valence-band top lies 0.27 eV below r²SCAN+rVV10's, and its conduction-band bottom 0.22 eV above r²SCAN+rVV10's, whose gap is 1.33 eV with the supercell's settings. These values leave out spin–orbit coupling, which narrows the ground state's gap by 0.07 eV. Unless it is said below, a deep level stays put while those edges move, so its depth changes by that edge's shift.", "At a charge of −1, it has 2 Mg at 1.93 Å, where Te had 1 Te at 2.76 Å and 3 Mg at 2.95 Å (of which 1 Mg is now 3.89 Å away and 1 Te is now 3.26 Å away), and lies 1.0 Å off the site, and 2 Mg atoms have moved 0.6 to 0.7 Å towards the defect's site.", "By a count of its electrons it could be a donor, but no run at a positive charge gave a state that is counted. r²SCAN's valence band lies above HSE06's, and may cover a donor level. So any level near that band may be wrong, and a positive charge may be stable. The hole at a charge of 0 may then be deep, so that charge's energy and levels aren't settled. That charge may be the lowest in mid-gap, so the energy there isn't settled.", "These numbers aren't settled, and are only for information. The charges that came out stable are 0 and −1. With the Fermi level at the valence-band top, the formation energy came out at 2.65 eV at a charge of 0. Counted from the valence-band top, the runs put the level (0/−1) at 0.05 eV. In mid-gap the formation energy came out at 1.79 eV."]}, "run_times": {"this_property": ["Our DFT code, r²SCAN single point, 2 runs (12 atoms): 5 s (32 k-points) and 13 s (108 k-points) on 4 vCPUs.", "Our DFT code, r²SCAN single point with band energies, 3 runs (12 atoms): from 7 s (32 k-points, bands at 9 k-points) to 11 s (32 k-points, bands at 33 k-points) on 4 vCPUs, summing to 26 s.", "Our DFT code, HSE06 single point with band energies (12 atoms, 54 k-points, bands at 1 k-point): 61 s on 16 vCPUs (AMD EPYC).", "Our DFT code, r²SCAN DFPT Γ-point phonons, permittivity and Born charges with their ground state (12 atoms, 5×5×5 k-mesh, further k-points of its own for the field's response): 54 s on 16 vCPUs (AMD EPYC).", "pydefect, finite-size charge corrections, 7 runs: 2 to 3 s each on 4 vCPUs (AMD EPYC), summing to 20 s.", "Its runs, timed or not, include those on the perfect crystal, and any on an element, but not those behind its hull of competing phases."]}}